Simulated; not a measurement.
{"formula": "NaLa2WO6", "space_group": "P2_1/c", "property": "band gap", "method": {"name": "HSE06, without phonons or spin–orbit coupling", "program": "dft", "known_error": "In our one test on a magnet of a 4d or 5d metal HSE06's gap was about 2 eV wider than the measured one, and in 44 magnetic insulators of 3d metals it missed by 0.7 eV on average."}, "notes": ["HSE06's band edges were sought on its k-mesh, at points where the ground state's bands lie at or near their edges, and where its own levels pointed to a narrower gap. So a place that symmetry doesn't fix is usually taken from those bands, and is only rough.", "Spin–orbit coupling, which is left out, may change this gap.", "An atomic sphere holds only a third to three quarters of a 4d or 5d ion's spin.", "Coordinates of k are in the reciprocal axes of the conventional cell.", "The remaining notes are on the crystal's structure and ground state.", "The gap in r²SCAN+U may be too narrow, but a U on Mo or W can also open a gap in a crystal that is really a metal.", "The magnetic orders were compared without spin–orbit coupling, which is strong on W, and can change which is lowest.", "r²SCAN+U can choose the wrong magnetic order, or give one to a crystal that really has none.", "A U can give moments to a compound with one d electron that really has none, as it does the metal SrVO₃, and VO₂, whose ions really pair."], "caution": "Some of these results are doubtful; see the notes after them.", "values": {"band_gap_eV": 1.71, "gap_type": "indirect", "valence_top_at": "near k = (0.34, 0.29, −0.66)", "conduction_bottom_at": "zone-boundary point k = (0.5, 0, 0)", "least_direct_gap_eV": 1.78, "least_direct_gap_at": "zone-boundary point k = (0.5, 0, 0)", "band_gap_with_spin_orbit_eV": null, "sizes_of_the_largest_moments_within_atomic_spheres_μB": {"W": 0.4}}, "structure": {"cell": {"a": 5.694, "b": 5.898, "c": 9.885, "beta": 124.67}, "sites": [["Na", "2a", 0, 0, 0], ["La", "4e", 0.2341, 0.0644, 0.7476], ["W", "2d", 0.5, 0, 0.5], ["O", "4e", 0.1652, 0.1697, 0.453], ["O", "4e", 0.2594, 0.7221, 0.4312], ["O", "4e", 0.3822, 0.0395, 0.2691]], "relaxed_in": "r²SCAN+U (U = 3 eV on W)", "starting_structure": "a calculated one from the Alexandria database"}, "ground_state": {"method": "r²SCAN+U", "program": "dft", "energy_above_hull_meV_per_atom": 8, "band_gap_eV": 1.74, "band_gap_with_spin_orbit_eV": 1.69, "magnetic_order": "antiferromagnetic", "kind_of_order_is_decided_in_this_method": false}, "notes_on_the_results": {"notes": ["HSE06 can hold up moments and open a false gap in a compound of a 4d or 5d metal that is really a metal, as many ruthenates and molybdates are.", "HSE06 with spin–orbit coupling isn't set up here for magnets. The change that the coupling makes in r²SCAN+U would leave a gap of 1.66 eV, but what it does to this partly filled shell there needn't hold in HSE06.", "The remaining notes are on the crystal's structure and ground state.", "The lowest calculated mixture of competing phases rests on the fitted energy of W, with which that metal's compounds are usually off by 0.1 eV for each of its atoms, and seldom by over 0.3. Alloys and other metal-rich compounds of W are left out in r²SCAN+U, and one of them might lower the mixture.", "The magnetic order is undecided, since the lowest states are too close to rank with confidence.", "The gap depends on the order: in r²SCAN+U and on the same k-points, another state, with a net moment of 1.0 μB per formula unit, has a gap that is 0.26 eV narrower."]}, "run_times": {"this_property": ["HSE06 single point with band energies, 2 runs (20 atoms, 36 k-points, bands at 10 k-points, spin-polarised): 2.2 min each on 16 vCPUs (Intel Xeon).", "PBEsol+U single point, 2 runs (20 atoms, 12 k-points, spin-polarised): 15 s each on 4 vCPUs (Intel Xeon).", "PBEsol+U search for the lowest filling of the orbitals (20 atoms, 12 k-points, spin-polarised, light settings): 1.7 min on 4 vCPUs (Intel Xeon).", "Together these used 78 vCPU-minutes."]}}